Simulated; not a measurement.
{"formula": "Ba2Zn2Bi2O", "space_group": "P6_3/mmc", "property": "surface energy and work function", "of": {"face": "(1 0 -1 1)", "termination": "half a plane of BaZn2, with O at 0.37 Å beneath it as cut"}, "method": {"name": "r²SCAN+rVV10 on a slab", "program": "dft", "known_error": "In our r²SCAN tests, work functions were 0.2 eV too low on average and up to 0.7 (37 faces of 16 crystals), and five elements' mean surface energies within 21% of measurement; compounds' are untested."}, "notes": ["The surface stress is rough: in our test on one face of a metal, it went from 0.8 to 1.9 N/m with the mesh and the thickness.", "The cut leaves half of one plane on each side, and a face that ends in a whole plane can have very different values.", "The cut breaks 9.3 Ba–Bi (3.53 to 3.88 Å), 8.3 Ba–Zn (3.35 Å), 4.1 Ba–O (2.69 Å) and 4.1 Zn–Bi (2.81 Å) bonds per nm², besides 7.3 Ba–Zn (4.09 Å) contacts, for the two new faces together.", "The slab is bare and stoichiometric. A learned potential (PET-OMat) chose its cut and starting positions, from which r²SCAN+rVV10 relaxed it. A reconstruction may have been missed, and no other thickness was tried.", "The values leave out spin–orbit coupling.", "The remaining notes are on the crystal's structure and ground state.", "Without spin–orbit coupling, the gap in r²SCAN+rVV10 of a compound of Pb, Bi or Po can be far wider than the real one, as it is in PbTe and Bi₂Te₃."], "caution": "Some of these results are doubtful; see the notes after them.", "structure": {"cell": {"a": 4.666, "c": 20.284}, "sites": [["Ba", "2a", 0, 0, 0], ["Ba", "2b", 0, 0, 0.25], ["Zn", "4f", "1/3", "2/3", 0.1515], ["Bi", "4f", "1/3", "2/3", 0.6126], ["O", "2c", "1/3", "2/3", 0.25]], "relaxed_in": "r²SCAN+rVV10", "starting_structure": "a guess, made by putting other elements into another crystal's structure, and relaxing or resizing it with learned potentials", "slab": {"atoms": 84, "thickness_A": 11.9, "surface_cell": {"a": 9.33, "b": 20.81, "gamma": 83.6}}}, "values": {"surface_energy_J_per_m2": 0.84, "work_function_eV": null, "tensile_surface_stress_averaged_over_directions_N_per_m": 0.1, "outer_atoms_move_out_from_slab_middle_A": {"Ba": -0.29, "Zn": -0.33}}, "ground_state": {"method": "r²SCAN+rVV10", "program": "dft", "energy_above_hull_meV_per_atom": 0, "magnetic_order": "none"}, "notes_on_the_results": {"notes": ["The crystal has next to no gap, but the slab has one of 0.43 eV, and its Fermi level is taken at the middle of that. So its levels are unreliable, and aren't given as values.", "Another cut of this face gives 0.97 J/m²."]}, "run_times": {"this_property": ["The learned potential PET-OMat, first guess at the structure, which DFT may not use (14 atoms): 7 s on 4 vCPUs (AMD EPYC).", "The learned potential PET-OMat, screening and relaxations of candidate slabs, 3 runs (at most 112 atoms): from 44 s (1 face) to 3.6 min (15 faces) on 16 vCPUs, summing to 7.0 min.", "r²SCAN+rVV10 relaxation in a fixed cell, 5 runs (cell with vacuum): from 30 s (14 atoms, 64 k-points, 6 steps) to 6.8 min (84 atoms, 8 k-points, 8 steps) on 16 vCPUs (Intel Xeon), summing to 19 min.", "r²SCAN+rVV10 single point, 8 runs: from 14 s (14 atoms, 576 k-points) to 7.8 min (84 atoms, 18 k-points, cell with vacuum) on 16 vCPUs (Intel Xeon), summing to 20 min.", "r²SCAN+rVV10 single point with band energies, 2 runs (cell with vacuum): 3.8 min (42 atoms, 36 k-points, bands at 13 k-points) and 8.0 min (84 atoms, 18 k-points, bands at 10 k-points) on 16 vCPUs (Intel Xeon).", "Together these used 15 vCPU-hours.", "These runs were for 5 cuts of its faces together."]}}